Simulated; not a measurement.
{"formula": "Ba2Au3ZnBi4", "space_group": "P-4m2", "property": "plasma frequency and Fermi velocity", "method": {"name": "r²SCAN+rVV10", "program": "The DFT code and BoltzTraP2 26.3.1", "known_error": "In our tests on 28 metals, its plasma frequencies missed the measured ones by 13% in the median and were mostly too high, most of all in the magnets Fe and FeSn, at 1.7 and 2.6 times the measured."}, "notes": ["BoltzTraP2 interpolated the bands from 3078 irreducible k-points. The sums over the Fermi surface are at 300 K, without spin–orbit coupling. The plasma frequency is Drude's, unscreened. All electrons are taken to have one mean free path λ, which isn't calculated. Correlations that make electrons heavier are left out."], "values": {"plasma_frequency_eV": 3.52, "rms_fermi_velocity_1e5_m_per_s": 7.57, "resistivity_times_mean_free_path_1e-16_ohm_m2": 33.2, "lowest_plasma_frequency_eV": 1.35, "highest_plasma_frequency_eV": 4.2, "resistivity_times_mean_free_path_along_best_axis_1e-16_ohm_m2": 24.0, "resistivity_times_mean_free_path_along_worst_axis_1e-16_ohm_m2": 144}, "structure": {"cell": {"a": 5.013, "c": 11.327}, "sites": [["Ba", "2g", 0, 0.5, 0.2371], ["Au", "1a", 0, 0, 0], ["Au", "2g", 0, 0.5, 0.6318], ["Zn", "1b", 0.5, 0.5, 0], ["Bi", "1c", 0.5, 0.5, 0.5], ["Bi", "1d", 0, 0, 0.5], ["Bi", "2g", 0, 0.5, 0.8768]], "relaxed_in": "r²SCAN+rVV10", "starting_structure": "a calculated one from the Alexandria database"}, "ground_state": {"method": "r²SCAN+rVV10", "program": "dft", "energy_above_hull_meV_per_atom": 64, "magnetic_order": "none"}, "notes_on_the_results": {"notes": ["The plasma frequency is 4.20 eV in the ab plane and 1.35 along c, with a root mean square of 3.52. On their own k-mesh, these sums have 0.24 states per eV and atom at the Fermi level.", "The resistivity times λ is 24.0 × 10⁻¹⁶ Ω m² in the ab plane and 144 along c, with a harmonic mean of 33.2.", "The remaining notes are on the crystal's structure and ground state.", "Spin–orbit coupling takes the ground state's density of states at the Fermi level from 0.21 to 0.27 per eV per atom."]}, "run_times": {"this_property": ["r²SCAN+rVV10 single point with band energies, 13 runs (10 atoms, 192 k-points): from 13 s (bands at 40 k-points) to 68 s (bands at 1,176 k-points) on 16 vCPUs (AMD EPYC), summing to 11 min.", "BoltzTraP2, band interpolation and Boltzmann transport, 6 runs (10 atoms, 6 bands): from 4 s (40 irreducible k-points) to 64 s (3,078 irreducible k-points) on 4 vCPUs (AMD EPYC), summing to 91 s.", "Together these used 2.9 vCPU-hours."]}}